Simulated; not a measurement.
{"formula": "Sc2FeAl4Si2", "space_group": "I4/mmm", "property": "magnetic moments under pressure", "method": {"name": "r²SCAN, from cells of slightly less and more volume with the shape and atoms relaxed, at 0 K", "program": "dft", "known_error": "In our tests of r²SCAN on three strongly magnetic metals, the net moment's fall with pressure was within 12% of the measured one in two of them, but three times too small in YFe₂, and in 29 crystals whose d ln m/d ln V was 1 or more, another meta-GGA found no magnetic order in half, and typically differed by a factor of two in the rest."}, "notes": ["The remaining notes are on the crystal's structure and ground state.", "r²SCAN puts the magnetic metals Cr, Fe and Co too low in energy beside many of their compounds, so one that has been made can seem unstable, most of all where that element is among its competing phases.", "r²SCAN can give a metal moments that are too large, or that the real one lacks, and can choose the wrong order."], "values": {"log_moment_slope_with_log_volume": 2.33, "hydrostatic_bulk_modulus_GPa": 103}, "structure": {"cell": {"a": 3.986, "c": 18.806}, "sites": [["Sc", "4e", 0, 0, 0.1861], ["Fe", "2a", 0, 0, 0], ["Al", "8g", 0, 0.5, 0.0703], ["Si", "4e", 0, 0, 0.3322]], "relaxed_in": "r²SCAN", "starting_structure": "a calculated one, made by putting other elements into a structure from the Materials Project or the Crystallography Open Database and relaxing it with the learned potential PET-OMat"}, "ground_state": {"method": "r²SCAN", "program": "dft", "energy_above_hull_meV_per_atom": 31, "magnetic_order": "antiferromagnetic"}, "notes_on_the_results": {"notes": ["With 2% less and more volume (steps of 0.02 in ln V), and the shape and atoms relaxed, in the same magnetic order, the pressure changes by +2.15 and −1.97 GPa, which is a bulk modulus of 103 GPa. Each 1% of volume changes a by 0.36% and c by 0.28%.", "The integral of the spin density's size, which is 0.19 μB per atom, changes by −4.58% when squeezed and by +4.76% when stretched, so d ln m/d ln V is 2.33."]}, "run_times": {"this_property": ["r²SCAN relaxation in a fixed cell, 6 runs (18 atoms, 336 k-points, spin-polarised): from 12 s (1 step) to 54 s (4 steps) on 16 vCPUs, summing to 3.5 min."]}}